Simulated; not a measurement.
{"formula": "Ba4YbRu3O12", "space_group": "Cm", "property": "orbital make-up of the electronic states", "method": {"name": "r²SCAN, with Löwdin's projections of the states", "program": "our DFT code", "known_error": "In our tests on 61 crystals, our DFT code and VASP agreed within 0.05 eV on a centre and 1 point on a share nine times in ten, but another choice of orbitals often changes a share by 10 to 60% of itself, and typically moves a centre by 0.1 eV, or by 0.3 for an early metal's d and 0.7 for a metal's p."}, "notes": ["Our DFT code projects the states on free atoms' orbitals, made orthogonal by Löwdin's method, and our own script averages over energy, so counts and shares are approximate.", "A shell's centre is the mean energy of the middle 80% of its filled states, over all its element's atoms, and its marks are the means around their 10% and 90% points. Its count includes its share of the bonds, so a formally empty shell has one too.", "What a shell has below the lowest energy that is counted, as in the 2s bands of N, O and F, is left out, so its count can be short.", "Energies are from the valence-band top, and states are counted down to −12 eV, or −17 for Ba 5p. A shell may have gaps between its marks, so its centre is a mean and needn't be a level. Weight in a distant band can pull a mark far out, and the centre too.", "The shares of the highest filled and the lowest empty state are means over any states that are degenerate with them. Those within 0.3 eV can differ, since a flatter band nearby can outweigh that state.", "The rest of the states lies in shells that aren't named, such as most elements' outer s, or in no orbital, as between the atoms. Most metals' empty p shells aren't projected on, so their neighbours' counts and shares take in part of that weight.", "The empty d shell of Ba is projected on for the shares, and not for the counts.", "The d shells of Ba and Yb are wide enough to take in part of the neighbours' states, so their weight in the filled states can be too high.", "These states are calculated without spin–orbit coupling, which would split Ba 5p and Yb 4f.", "The remaining notes are on the crystal's structure and ground state.", "The crystal's structure is within 0.1 Å of space group C2/m.", "r²SCAN binds trivalent Yb too weakly, by about 0.6 eV for each Yb atom beyond its usual error, and divalent YbCl₂ by 0.4, in our tests against measurement. It also puts Yb's filled 4f levels too high, which narrows the gap of a compound of divalent Yb or closes it.", "Beside the open 4f shell of trivalent Ce, Eu or Yb, the gap in r²SCAN usually opens at the 4f levels, and was 4 to 8 times too narrow in our tests on five oxides.", "The magnetic orders were compared without spin–orbit coupling, which is strong on Ru, and can change which is lowest.", "r²SCAN can choose the wrong magnetic order, or give one to a crystal that really has none."], "caution": "The crystal's structure or ground state is in some doubt; see the notes after the results.", "structure": {"cell": {"a": 10.154, "b": 5.889, "c": 10.242, "beta": 109.96}, "sites": [["Ba", "2a", 0, 0, 0], ["Ba", "2a", 0.1534, 0, 0.4643], ["Ba", "2a", 0.4137, 0, 0.2434], ["Ba", "2a", 0.567, 0, 0.7117], ["Yb", "2a", 0.2835, 0, 0.8555], ["Ru", "2a", 0.6986, 0, 0.0936], ["Ru", "2a", 0.7832, 0, 0.3539], ["Ru", "2a", 0.8682, 0, 0.6173], ["O", "2a", 0.0603, 0, 0.7343], ["O", "2a", 0.5062, 0, 0.9759], ["O", "2a", 0.6691, 0, 0.4764], ["O", "2a", 0.9002, 0, 0.2337], ["O", "4b", 0.1606, 0.2664, 0.2227], ["O", "4b", 0.2483, 0.262, 0.9901], ["O", "4b", 0.3186, 0.2631, 0.721], ["O", "4b", 0.4033, 0.2661, 0.4875]], "relaxed_in": "r²SCAN", "starting_structure": "a guess, made by putting other elements into another crystal's structure, and relaxing or resizing it with learned potentials"}, "values": {"filled_shells": {"Ba 5p": {"electrons_per_atom": 5.9, "centre_eV": -12.33, "lower_mark_eV": -12.6, "upper_mark_eV": -11.4}, "Yb 5d": {"electrons_per_atom": 1.3, "centre_eV": -3.94, "lower_mark_eV": -6.2, "upper_mark_eV": -1.7}, "Yb 4f": {"electrons_per_atom": 13.1, "centre_eV": -1.9, "lower_mark_eV": -3.1, "upper_mark_eV": -1.0}, "Ru 4d": {"electrons_per_atom": 5.8, "centre_eV": -4.37, "lower_mark_eV": -6.7, "upper_mark_eV": -0.6}, "O 2p": {"electrons_per_atom": 5.0, "centre_eV": -3.74, "lower_mark_eV": -6.1, "upper_mark_eV": -1.7}}, "shares_within_0.3_eV_of_the_valence_band_top_percent": {"Ru 4d": 63, "O 2p": 29, "Yb 4f": 4, "Ba 5d": 2, "the rest": 2}, "shares_within_0.3_eV_of_the_conduction_band_bottom_percent": {"Yb 4f": 79, "Ru 4d": 10, "O 2p": 9, "Ba 5d": 1, "the rest": 1}, "shares_of_the_highest_filled_state_percent": {"Ru 4d": 62, "O 2p": 31, "Yb 4f": 3, "Ba 5d": 2, "the rest": 2}, "shares_of_the_lowest_empty_state_percent": {"Yb 4f": 80, "Ru 4d": 12, "O 2p": 6, "Ba 5d": 1, "the rest": 1}}, "ground_state": {"method": "r²SCAN", "program": "our DFT code", "energy_above_hull_meV_per_atom": 0, "magnetic_order": "antiferromagnetic"}, "notes_on_the_results": {"notes": ["The highest energy at which Ba 5p holds most of the states is −12.04 eV, and the next band begins 4.90 eV above that.", "The remaining notes are on the crystal's structure and ground state.", "The crystal's relaxation began in space group R-3m with 20 atoms in the primitive cell, and didn't keep that symmetry.", "The ground state's band edges weren't searched for again with spin–orbit coupling, so its gap with that may be too wide."]}, "run_times": {"this_property": ["Our DFT code, r²SCAN single point with density of states, with its SCF unconverged, 2 runs (40 atoms, 196 k-points, 600-point k-mesh for the density of states, spin-polarised): 18 to 83 min each on 16 vCPUs.", "Our DFT code, r²SCAN single point with density of states, 2 runs (40 atoms, 196 k-points, 600-point k-mesh for the density of states, spin-polarised): 65 to 73 min each on 32 vCPUs (Intel Xeon).", "Together these used 101 vCPU-hours.", "Of these, the runs added for the analysis of the shells (methods run: r²SCAN) used 44 vCPU-hours.", "Of these, the runs added for the analysis of the band edges (methods run: r²SCAN) used 57 vCPU-hours.", "A calculation may also rest on runs that weren't added for it."]}}